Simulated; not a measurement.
{"series": "Cu in place of Ga at the dislocations of GaSb", "what_changes": "the dislocation", "about": "These values are gathered from the members' own records, and the series may have further members that aren't given here. A pair of members is compared in the methods that have both. The methods disagree on it if two put it in opposite orders, each by more than any stated margin, and it's otherwise too close to tell if one is within that margin. Signs are counted likewise. A percentage is null where the mean size is within the margin. Agreement between methods doesn't show that they're right.", "quantities": [{"quantity": "the binding energy at the best place found, with the Fermi level at mid-gap unless a note says otherwise, in eV (positive for attraction)", "methods_and_checks": ["Plane-wave PAW DFT, on periodic arrays of dislocations 1 to 4 nm apart. r²SCAN relaxed the structures, and the other methods are single points. This kind of calculation missed its small check against measurements. In Si, r²SCAN binds neutral O 44% and neutral B 90% more strongly than measured, and neutral Au 53% more weakly, though measurements average over sites. A weaker check of sites, mostly against images of nitride alloys, passed with 9 of 10: in eight cases in GaN, AlN and diamond (four from one experiment) r²SCAN puts the solute on the observed side of the core, as its size alone would, and in GaN it picks the dislocation that gathers more Al, but not the one that gathers more Mg. Binding energies in other hosts, and the charge levels, are unchecked."], "members": [{"member": "90° Shockley partial (Ga core; double period)", "note": "Its charge is 0 at the core and −2 in the perfect crystal. Its record lists doubts.", "r²SCAN": 0.22, "HSE06": 0.27, "dielectric-dependent r²SCAN hybrid": 0.21}, {"member": "90° Shockley partial (Sb core; double period)", "note": "Its charge is −2 at the core and −2 in the perfect crystal. In r²SCAN the clean cell would itself take up charge at that Fermi level, so the neutral line isn't the true reference there. Its record lists other doubts."}, {"member": "30° Shockley partial (Ga core)", "note": "Its charge is 0 at the core and −2 in the perfect crystal. Its record lists doubts.", "r²SCAN": 0.08, "HSE06": 0.26, "dielectric-dependent r²SCAN hybrid": 0.13}, {"member": "30° Shockley partial (Sb core)", "note": "Its charge is −2 at the core and −2 in the perfect crystal. Its record lists doubts.", "dielectric-dependent r²SCAN hybrid": 0.5}]}]}